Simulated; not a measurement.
{"formula": "Zr2Si", "space_group": "I4/mcm", "property": "a calculation that gave no result", "of": {"calculation": "a search for hops corrected by DFT", "settings": {"ion": "Zr", "by": "interstitial", "directions": 3}}, "method": {"name": "a search for hops corrected by DFT, for the crystal as relaxed in r²SCAN", "program": "UPET 0.3.1, and the DFT code"}, "structure": {"cell": {"a": 6.628, "c": 5.298}, "sites": [["Zr", "8h", 0.1575, 0.6575, 0], ["Si", "4a", 0, 0, 0.25]], "relaxed_in": "r²SCAN", "starting_structure": "a measured one from the Crystallography Open Database"}, "ground_state": {"method": "r²SCAN", "program": "dft", "energy_above_hull_meV_per_atom": 0, "magnetic_order": "none"}, "notes_on_the_results": {"notes": ["No barrier is given for interstitial Zr in all three directions, since DFT didn't settle the saddle in 10 steps from the learned potential's structure. The search ran in the learned potential PET-MAD, in a supercell of 48 atoms that repeats every 10.6 Å, with the crystal's lattice held. The interstitial is neutral, since the crystal is a metal. As the potential relaxes it in this supercell, without DFT, the interstitial can rest in several forms. Form A is at (0.04, 0.46, 0.24), with 4 Zr at 2.39 to 2.61 Å and 2 Si at 2.98 Å. Form B, which is 0.02 eV higher, is at (0.15, 0.35, 0.06), with 4 Zr at 2.43 to 2.64 Å and 4 Si at 2.73 to 2.97 Å. Form C, which is 0.65 eV higher, is a pair of Zr atoms 2.28 Å apart that share one Zr site. Form D, which is 0.67 eV higher, is at (0.07, 0.19, 0.00), with 2 Si at 2.43 Å and 2 Zr at 2.44 Å. In r²SCAN, form B is the lowest, and form A is 0.48 eV higher. Energies are counted from the interstitial's lowest form, and the potential's values, in the same supercell, are in brackets. Those, and the lengths of the hops, come from structures that the potential relaxed and DFT didn't. The interstitial's hops calculated in r²SCAN are one from form B to form A, of 1.39 Å, with its saddle at 0.37 eV (0.05); one from form B to form B, in which 2 atoms move together, by 2.05 and 1.85 Å, at 0.39 eV (0.23); one from form B to form A, in which 2 atoms move together, by 1.85 and 1.75 Å, at 0.39 eV (0.23); one from form B to form A, in which 2 atoms move together, by 2.05 and 1.75 Å, at 0.47 eV (0.29). DFT's steps broke off before they had settled the saddle at 0.47 eV, so that energy is only the last step's, and is no result. The potential's own energies, on structures that it relaxed and DFT didn't, give 0.23 eV in this supercell. Taken as they stand, DFT's give a path in all three directions at 0.48 eV. That figure comes from a run that broke down, so it is no result. As the potential relaxes it, form A has equivalent places 0.5 Å apart, which the search counts as one. No saddle was sought for the step between them, so if the path needs that step, the barrier may be higher. In the supercell the potential has 0.05 eV for the saddle that limits its own easiest path, and on the same structures, with no atom moved, a second potential, PET-OMat, has 0.01 eV."]}, "run_times": {"this_calculation": ["The learned potential PET-MAD, relaxations and nudged elastic bands for an interstitial's hops (49 atoms, at least 5 paths, minima and saddles relaxed again with 289 atoms): 3.3 min on 16 vCPUs (Intel Xeon).", "The learned potential PET-MAD, finite-difference Hessian to precondition DFT's steps, 6 runs (49 atoms): 33 to 47 s each on 4 vCPUs (AMD EPYC), summing to 4.0 min.", "r²SCAN single point, 33 runs (49 atoms, 4×4×4 k-mesh): 35 s to 2.4 min each on 16 vCPUs, summing to 36 min.", "Together these used 11 vCPU-hours."]}}